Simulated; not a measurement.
{"formula": "Fr2UCl6", "space_group": "P-3m1", "property": "relaxed structure and formation energy", "method": {"name": "r²SCAN+U (U = 1 eV on uranium)", "program": "dft", "known_error": "On oxides and halides of Ce and uranium in our tests, it missed measured formation enthalpies by 0.04 eV per atom on average."}, "notes": ["DFT took every step of the relaxation. No distortion of lower symmetry was looked for, except any that an order of spins or orbitals brings, so the crystal may be unstable against one.", "The values with spin–orbit coupling rest on a further run, with no atom moved and the spins started along c. All the others leave it out.", "The hull is built from a list of measured and predicted phases of these elements, in the same method. Most of those were relaxed by a learned potential and then loosely by DFT, which in a few left the potential's cell as it was.", "The energies of the metals with a U, and of O₂, F₂ and Cl₂, each have a shift that is fitted to measured formation enthalpies.", "Nearly all the compounds of Fr from which the hull is built are copies of like elements' compounds, so a missing competing phase is likelier than usual.", "The moments on uranium are the spins alone, without the orbital moment, which opposes the spin and is usually as large or larger. The real moments on uranium, and their order, may be quite different, or they may vanish.", "Francium and uranium have no stable isotopes, so this crystal is radioactive.", "The formation energy isn't corrected for spin–orbit coupling.", "In our tests on UO₂, CeO₂ and CeF₃, the gap in r²SCAN+U was about 1 to 3 eV too narrow (against the measured gaps in Chen and Kaltsoyannis, J. Phys. Chem. C 126, 11426, 2022; Lukens et al., Chemical Science, 2023; and Itoh et al., Journal of Luminescence, 2009).", "With spin–orbit coupling a gap in r²SCAN+U is usually too narrow, so it needn't be nearer the real one than the gap without.", "r²SCAN+U can choose the wrong magnetic order, or give one to a crystal that really has none."], "caution": "Some of these results are doubtful; see the notes after them.", "structure": {"cell": {"a": 7.623, "c": 6.2}, "sites": [["Fr", "2d", "1/3", "2/3", 0.269], ["U", "1a", 0, 0, 0], ["Cl", "6i", 0.1654, 0.8346, 0.7618]], "relaxed_in": "r²SCAN+U (U = 1 eV on uranium)", "before_relaxation": {"source": "a guess, made by putting other elements into another crystal's structure, with its cell estimated from like compounds, by learned potentials and a fit to DFT's volumes", "space_group": "P-3m1", "cell": {"a": 7.623, "c": 6.219}, "sites": [["Fr", "2d", "1/3", "2/3", 0.2751], ["U", "1a", 0, 0, 0], ["Cl", "6i", 0.1676, 0.8324, 0.7627]]}}, "values": {"formation_energy_eV_per_atom": -2.259, "energy_above_hull_meV_per_atom": 0, "band_gap_eV": 1.82, "gap_is_direct": false, "least_direct_gap_eV": 1.9, "density_g_per_cm3": 4.77, "volume_Å3_per_atom": 34.67, "magnetic_order": "ferromagnetic", "kind_of_order_is_decided_in_this_method": false, "net_moment_μB_per_formula_unit": 2.0, "band_gap_with_spin_orbit_eV": 1.53, "dimensions_of_bonding": 3, "is_polar": false, "nearest_neighbours_Å": {"U–Cl": 2.64, "Fr–Cl": 3.78}, "neighbours": {"Fr": "12 Cl (3 at 3.78, 6 at 3.82 and 3 at 3.85 Å) [FrCl₁₂ anticuboctahedron]", "U": "6 Cl at 2.64 Å [UCl₆ octahedron]", "Cl": "1 U at 2.64 Å and 4 Fr (1 at 3.78, 2 at 3.82 and 1 at 3.85 Å)"}, "lowest_mixture_of_other_formulas": [{"formula": "FrUCl5", "space_group": "C2/c", "share_of_atoms": 0.778, "formation_energy_eV_per_atom": -2.166, "structure_is_by_analogy": true}, {"formula": "FrCl", "space_group": "Pm-3m", "share_of_atoms": 0.222, "formation_energy_eV_per_atom": -2.158, "structure_is_by_analogy": true}], "energy_above_that_mixture_meV_per_atom": -95}, "notes_on_the_results": {"notes": ["The lowest orders that were compared lie within 1 meV per magnetic atom of each other, so in this method the crystal would order only below about 10 K, if at all, unless other pairs of spins couple more strongly.", "The formation energy is relative to bcc Fr (a calculated form, as the solid has never been made), uranium's fitted energy and Cl₂'s fitted energy.", "Another structure of this formula, one built by analogy with a form of Cs₂UBr₆, in space group Fm-3m, lies 4 meV per atom above the crystal, which counts as a tie, and its volume is about 3% larger.", "The relaxed crystal is itself among the listed phases, one built by analogy with a form of Cs₂UCl₆.", "The magnetic order is undecided, since the lowest states are too close to rank with confidence.", "The gap depends on the order: in r²SCAN+U and on the same k-points, another state, with opposed spins and no net moment, has a gap that is 0.05 eV wider.", "Occupations of the f shells' natural orbitals, out of 1 for each spin, with U = 1 eV on uranium: U, majority 1.00 × 2, 0.14 × 2, 0.08, 0.04 × 2 and minority 0.09 × 3, 0.04 × 2, 0.03, 0.00. These 5f orbitals are found without spin–orbit coupling, which would mix them, so the real states are combinations of them.", "The electrons with a U may settle in several states, and this is the lowest that a search found in this cell.", "The band gap is indirect, from A to M. Both edges of the gap belong to the majority spin. The least direct gap within one spin lies at L."]}, "run_times": {"relaxation_and_ground_state": ["r²SCAN+U single point, 10 runs: from 11 s (9 atoms, 36 k-points, light settings) to 70 s (9 atoms, 144 k-points, spin-polarised) on 4 vCPUs, summing to 5.7 min.", "r²SCAN+U single point, 3 runs (18 atoms, spin-polarised): from 21 s (24 k-points, light settings) to 78 s (72 k-points) on 16 vCPUs (Intel Xeon), summing to 2.1 min.", "r²SCAN+U search for the lowest filling of the orbitals, 2 runs (9 atoms, 9 k-points, spin-polarised, light settings): 11 to 38 s each on 4 vCPUs (Intel Xeon).", "r²SCAN+U relaxation (9 atoms, 36 k-points, spin-polarised, 6 steps): 2.1 min on 4 vCPUs (Intel Xeon).", "r²SCAN+U single point with band energies, 2 runs (9 atoms, 144 k-points, spin-polarised): 23 s (bands at 31 k-points) and 31 s (bands at 40 k-points) on 16 vCPUs (Intel Xeon).", "r²SCAN+U single point with band energies (9 atoms, 36 k-points, bands at 13 k-points, spin-polarised): 68 s on 4 vCPUs (Intel Xeon).", "r²SCAN+U+SOC single point with band energies, 2 runs (9 atoms, 36 k-points): 57 s (bands at 13 k-points) and 2.9 min (with a search for the band edges over many further k-points) on 16 vCPUs (Intel Xeon).", "Together these used 2.5 vCPU-hours."]}}